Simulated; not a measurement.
{"formula": "Mg2AsN3", "space_group": "Cmc2_1", "property": "lattice thermal conductivity", "of": {"temperature_K": 300}, "method": {"name": "the phonons' Boltzmann equation with three-phonon, four-phonon and isotope scattering, and wave-like tunnelling between branches, on forces from r²SCAN", "program": "The DFT code, phono3py 4.13 and FourPhonon 1.3, with our own scripts for the force constants", "known_error": "In our test of r²SCAN near 300 K on 44 crystals that are bonded in three dimensions, it lay typically 13% above single crystals' measured values and 50% above polycrystals', and one in ten was off by a factor of 2."}, "notes": ["The crystal is taken as perfectly ordered, and any mixing of its elements on one kind of site, as in a solid solution, would usually lower the conductivity, and greatly if their masses differ widely.", "The conductivity is a mean over directions, for the perfect lattice as it is at 0 K, whether or not that survives to this temperature.", "The force constants were fitted to the forces in 118 randomly displaced supercells, with Born charges found by perturbation theory with r²SCAN.", "The strongest bonds set the cubic forces' share, which says little of a loosely held atom.", "The carriers' medians are weighted by the heat that each mode carries, and that of the free path needn't be the product of the other two. These medians follow whichever modes still carry the heat, so more scattering can raise them.", "Branches are counted from the lowest at each wavevector.", "The phonons' mesh has 810 wavevectors, and a listed mode's share of the heat is that of all its equivalent wavevectors together. The modes nearest Γ also stand for the longer waves that the mesh misses, so their shares, and those of the lowest frequencies, depend on the mesh.", "Tunnelling between branches is in the conductivity, and is left out of the shares of the heat and of the medians. Tunnelling isn't calculated again for any figure in grains, with one isotope or without four-phonon scattering.", "The grains' walls are taken to scatter every phonon.", "Wavevectors q are in the reciprocal axes of the conventional cell.", "The remaining notes are on the crystal's structure and ground state.", "The gap in r²SCAN is typically 20 to 30% too narrow, by our tests."], "values": {"conductivity_W_per_m_K": 43, "conductivity_by_axis_W_per_m_K": {"a": 40, "b": 41, "c": 49}, "isotopically_pure_conductivity_W_per_m_K": 44, "conductivity_in_100_nm_grains_W_per_m_K": 20, "lattice_thermal_diffusivity_mm2_per_s": 18, "isochoric_heat_capacity_MJ_per_m3_K": 2.39, "heat_carriers": {"median_free_path_nm": 140, "median_speed_km_per_s": 4.3, "median_lifetime_ps": 27, "percent_of_heat_capacity_that_carries_half_the_heat": 1.4}, "frequency_below_which_heat_is_carried_cm-1": {"50%": 98, "90%": 248}, "percent_of_heat_by_frequency_cm-1": {"0 to 50": 17, "50 to 100": 33, "100 to 150": 21, "150 to 200": 12, "200 to 250": 7, "250 to 300": 5, "300 to 350": 3, "over 350": 2}, "percent_of_heat_by_branch": {"1": 22, "2": 30, "3": 24, "4": 3, "5": 3, "6": 4, "7 to 36": 15}, "modes_that_carry_the_most_heat": [{"branch": 3, "at": "q = (0, 1/9, 0)", "equivalent_wavevectors": 2, "frequency_cm-1": 52, "speed_km_per_s": 7.9, "lifetime_ps": 120, "percent_of_heat": 2.2}, {"branch": 3, "at": "q = (1/5, 1/9, 1/9)", "equivalent_wavevectors": 8, "frequency_cm-1": 95, "speed_km_per_s": 7.8, "lifetime_ps": 37, "percent_of_heat": 2.1}, {"branch": 3, "at": "q = (1/5, 0, 0)", "equivalent_wavevectors": 2, "frequency_cm-1": 56, "speed_km_per_s": 8.1, "lifetime_ps": 100, "percent_of_heat": 2.0}, {"branch": 2, "at": "q = (1/5, 1/9, 1/9)", "equivalent_wavevectors": 8, "frequency_cm-1": 55, "speed_km_per_s": 4.6, "lifetime_ps": 94, "percent_of_heat": 1.9}, {"branch": 2, "at": "q = (0, 1/9, 0)", "equivalent_wavevectors": 2, "frequency_cm-1": 33, "speed_km_per_s": 5.0, "lifetime_ps": 260, "percent_of_heat": 1.9}, {"branch": 3, "at": "q = (1/5, 0, 1/9)", "equivalent_wavevectors": 4, "frequency_cm-1": 78, "speed_km_per_s": 7.8, "lifetime_ps": 54, "percent_of_heat": 1.8}, {"branch": 2, "at": "q = (1/5, 0, 0)", "equivalent_wavevectors": 2, "frequency_cm-1": 32, "speed_km_per_s": 4.8, "lifetime_ps": 260, "percent_of_heat": 1.8}, {"branch": 3, "at": "q = (0, 1/9, 1/9)", "equivalent_wavevectors": 4, "frequency_cm-1": 78, "speed_km_per_s": 7.9, "lifetime_ps": 51, "percent_of_heat": 1.7}], "heat_capacity_weighted_anharmonic_linewidth_percent_of_frequency": 0.62, "cubic_forces_at_classical_thermal_displacements_percent_of_harmonic": 14, "four_phonon_percent_of_heat_carrying_phonons_scattering": 2, "tunnelling_percent_of_conductivity": 1}, "structure": {"cell": {"a": 9.93, "b": 5.745, "c": 5.036}, "sites": [["Mg", "8b", 0.1661, 0.163, 0], ["As", "4a", 0, 0.3334, 0.5005], ["N", "4a", 0, 0.3675, 0.8674], ["N", "8b", 0.1494, 0.1884, 0.4138]], "relaxed_in": "r²SCAN", "starting_structure": "a calculated one, made by putting other elements into a structure from the Materials Project or the Crystallography Open Database and relaxing it with the learned potential PET-OMat"}, "ground_state": {"method": "r²SCAN", "program": "dft", "energy_above_hull_meV_per_atom": 0, "magnetic_order": "none"}, "notes_on_the_results": {"notes": ["The conductivity would be 2% higher without four-phonon scattering, and 2% lower in the relaxation-time approximation.", "Our own correction for the longest sound waves, which phono3py's mesh samples poorly, gives 12% of the conductivity.", "A separate calculation of its harmonic spectrum, by frozen waves, found no imaginary mode at its own wavevectors."]}, "run_times": {"this_property": ["Drawing of randomly displaced supercells: 2 s on 4 vCPUs (Intel Xeon).", "r²SCAN single point, 66 runs: from 14 s (36 atoms, 9 k-points) to 28 s (60 atoms, 6 k-points) on 4 vCPUs (AMD EPYC), summing to 23 min.", "r²SCAN single point, 56 runs: from 9 s to 27 s (both of those: 60 atoms, 12 k-points) on 16 vCPUs, summing to 12 min.", "r²SCAN DFPT permittivity and Born charges with their ground state (12 atoms, 72 k-points, further k-points of its own for the field's response): 10 s on 16 vCPUs (AMD EPYC).", "phono3py and FourPhonon, phonon Boltzmann transport with three-phonon scattering and randomly sampled four-phonon processes, after a fit of force constants to given forces (12 atoms, 810 three-phonon q-points): 4.9 min on 16 vCPUs (AMD EPYC).", "Together these used 6.0 vCPU-hours."]}}